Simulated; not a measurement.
{"formula": "La2MgAg3", "space_group": "P-3m1", "property": "optical response and colour of a metal", "method": {"name": "r²SCAN", "program": "dft", "known_error": "In our tests on 21 metals, its reflectance near 633 nm missed the measured one by 4 percentage points in the median, but by 19 to 28 in copper, TiN and AuAl₂, and in an earlier test by 38 in VN."}, "notes": ["The spectrum is that of independent particles, without local fields or spin–orbit coupling. The free electrons' damping isn't calculated, but taken as 0.1 eV. The transitions between bands are smeared by 0.1 eV, and their lifetimes, which would smooth peaks and dips, are left out.", "A reflectance is a flat surface's at normal incidence, and the colour is that of its mirror reflection in daylight. They and ε are means over polarisations. The film is free-standing and has that mean ε, and the sunlight is AM1.5G. The sphere is far smaller than the wavelength, and a value for a range is a mean over photon energy.", "r²SCAN puts the filled d bands of Ag too high, so any transitions from them begin too low, in a true metal by some tenths of an eV. r²SCAN misplaces the f levels of La, so the transitions from or to them are unreliable.", "The lowest plasmon is taken as the first energy at which ε₁ rises through zero with an ε₂ under 2, or under 5 if that zero is sharp. The strongest peak of energy loss can lie far higher. Over 8 eV ε₁ often grazes zero, so the plasmon can be many eV wide, and another zero could have counted. Its energy hasn't been tested against measurement."], "values": {"unscreened_plasma_energy_of_free_electrons_eV": 2.74, "least_unscreened_plasma_energy_over_polarisations_eV": 2.43, "polarisation_of_plasmon_and_onset": "along c", "lowest_plasmon_eV": 10.67, "interband_onset_eV": null, "reflectance_percent": {"450 nm": 46, "550 nm": 56, "633 nm": 60, "650 nm": 61}, "permittivity_at_633_nm": {"ε1": -7.0, "ε2": 14}, "interband_ε2": {"0.5 eV": 85, "0.75 eV": 51, "1 eV": 28, "1.25 eV": 23, "1.5 eV": 19, "2 eV": 13, "3 eV": 7.4, "5 eV": 7.1}, "plasmonic_quality_−ε1/ε2_at_633_nm": 0.52, "colour_CIELAB": {"L*": 80, "a*": 1, "b*": 11, "C*": 11}, "sunlight_absorbed_by_an_opaque_piece_percent": 39, "daylight_through_a_10_nm_film_percent": 37, "width_of_hyperbolic_range_eV": 0.0, "absorption_of_a_small_sphere_in_water_um2_per_um3": {"400 to 700 nm": 28, "700 to 1350 nm": 6.2}, "mean_interband_ε2_from_800_to_2500_nm": 37}, "structure": {"cell": {"a": 5.236, "c": 12.664}, "sites": [["La", "1a", 0, 0, 0], ["La", "1b", 0, 0, 0.5], ["La", "2d", "1/3", "2/3", 0.1814], ["Mg", "2d", "1/3", "2/3", 0.6611], ["Ag", "2c", 0, 0, 0.2526], ["Ag", "2d", "1/3", "2/3", 0.4304], ["Ag", "2d", "1/3", "2/3", 0.8948]], "relaxed_in": "r²SCAN", "starting_structure": "a calculated one from the Alexandria database"}, "ground_state": {"method": "r²SCAN", "program": "dft", "energy_above_hull_meV_per_atom": 42, "magnetic_order": "none"}, "notes_on_the_results": {"notes": ["The free electrons' plasma energy is 2.74 eV (2.4 across c and 3.3 along c). The plasmon is given for light polarised along c, where the crystal conducts best. That polarisation's ε₁ first rises through zero at 3.82 eV, but with an ε₂ of 5.0 that is too damped to count as a plasmon. The lowest zero that is sharp, or has little loss, is the plasmon at 10.67 eV.", "Up to 8 eV, the mean ε₂ of the transitions between bands has a local peak of 7.2 at 5.1 eV. For light polarised along c, the ε₂ of the transitions between bands is already over 1 at 0.3 eV, the lowest energy that is looked at, so no onset is given. A clear window, in which it stays under 1 just above the plasmon, is looked for only where the plasmon lies under 5 eV.", "At 633 nm, depending on the polarisation, it reflects 58% across c and 66% along c, a contrast of 8 points.", "Between 0.5 and 5 eV, a small sphere of it in water absorbs with its most prominent peak at 3.73 eV, where its cross-section for each volume is 60 μm² per μm³ and ε is −1.2 + 5.5i for the polarisation that absorbs most. The sphere's plasmon needs ε₁ near −3.5 and a small ε₂.", "From 4.97 eV to 5.20 eV, ε₁ is negative for one polarisation and positive for another, and that is the widest of several such stretches. But to count as hyperbolic it has to be larger in size than ε₂ in both, and no such range is 0.05 eV wide. Within that stretch it comes nearest at 5.09 eV, where ε is 0.70 + 7.5i across c and −0.63 + 6.6i along c."]}, "run_times": {"this_property": ["r²SCAN single point with independent-particle optics (12 atoms, 243 k-points, 222 bands, k·p interpolation between the k-points): 1.7 min on 4 vCPUs (AMD EPYC)."]}}